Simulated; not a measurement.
{"formula": "Ba2CaBi2", "space_group": "Cmc2_1", "property": "Seebeck coefficient against doping and temperature", "of": {"carriers": "holes"}, "method": {"name": "Boltzmann equation at a constant relaxation time, on r²SCAN's bands with spin–orbit coupling and without rVV10", "program": "The DFT code and BoltzTraP2 26.3.1", "known_error": "In our tests on 18 doped crystals with gaps under 1 eV in r²SCAN, it missed 76 measured coefficients by 24 μV/K in the median, and nine in ten by under 100. Our checks add no k-points between the lines that a note describes, so a value can occasionally be off by several times what they show, above all where many bands cross near an edge, as in a supercell."}, "notes": ["Each mass is that of one parabolic band with as many holes and the same conductivity or Seebeck coefficient. Those are of the holes alone, and count the undoped crystal's own among them.", "The values without an axis are for grains of all orientations side by side.", "While one sign of carrier conducts, the coefficient depends on how the relaxation time changes with energy, and not on its length. The second set of values has scattering in proportion to the density of states, which in doped crystals missed measurements by more, nearly always falling short, and sometimes had the wrong sign.", "The highest power factor is sought among the dopings of 10¹⁷ to 10²¹ per cm³ that give the coefficient the carriers' own sign, and leave the Fermi level within 0.5 eV of the gap.", "Doping only moves the Fermi level in the static crystal's bands, which is crude at 10²¹ per cm³. Phonon drag and polarons are left out, and whether the crystal can be so doped or so heated isn't calculated.", "The remaining notes are on the crystal's structure and ground state.", "Without spin–orbit coupling, the gap in r²SCAN+rVV10 of a compound of Pb, Bi or Po can be far wider than the real one, as it is in PbTe and Bi₂Te₃.", "With spin–orbit coupling a gap in r²SCAN+rVV10 is usually too narrow, so it needn't be nearer the real one than the gap without."], "caution": "Some of these results are doubtful; see the notes after them.", "values": {"net_doping_per_cm3": [1e+18, 1e+19, 1e+20, 1e+21], "seebeck_coefficient_microvolt_per_K": {"300 K": [486, 292, 121, 34], "600 K": [585, 388, 201, 62], "900 K": [218, 439, 255, 89]}, "seebeck_coefficient_with_scattering_by_density_of_states_microvolt_per_K": {"300 K": [430, 236, 70, -4], "600 K": [514, 320, 131, -4], "900 K": [-162, 350, 182, 16]}, "seebeck_coefficient_by_axis_microvolt_per_K": {"a": {"300 K": [512, 316, 137, 39], "600 K": [603, 407, 216, 70], "900 K": [205, 452, 267, 95]}, "b": {"300 K": [480, 287, 152, 58], "600 K": [644, 450, 271, 92], "900 K": [null, 490, 311, 117]}, "c": {"300 K": [465, 270, 97, -1], "600 K": [550, 353, 164, 18], "900 K": [305, 402, 214, 50]}}, "conductivity_over_relaxation_time_1e18_per_ohm_m_s": {"300 K": [0.033, 0.33, 2.9, 15], "600 K": [0.026, 0.25, 2.3, 13], "900 K": [0.032, 0.19, 1.7, 11]}, "conductivity_over_relaxation_time_by_axis_1e18_per_ohm_m_s": {"a": {"300 K": [0.043, 0.43, 4.6, 28], "600 K": [0.04, 0.39, 3.8, 24], "900 K": [0.055, 0.31, 3.0, 20]}, "b": {"300 K": [0.0058, 0.057, 0.47, 7.7], "600 K": [0.0057, 0.057, 0.58, 6.4], "900 K": [0.012, 0.056, 0.56, 5.1]}, "c": {"300 K": [0.051, 0.49, 3.8, 9.8], "600 K": [0.031, 0.31, 2.6, 8.6], "900 K": [0.029, 0.19, 1.7, 7.3]}}, "undoped_seebeck_coefficient_microvolt_per_K": {"600 K": -333, "900 K": -273}, "undoped_seebeck_coefficient_with_scattering_by_density_of_states_microvolt_per_K": {"600 K": -614, "900 K": -432}, "undoped_seebeck_coefficient_by_axis_microvolt_per_K": {"a": {"600 K": -390, "900 K": -286}, "b": {"600 K": -591, "900 K": -389}, "c": {"600 K": -53, "900 K": -165}}, "undoped_conductivity_over_relaxation_time_1e18_per_ohm_m_s": {"600 K": 0.0013, "900 K": 0.034}, "undoped_conductivity_over_relaxation_time_by_axis_1e18_per_ohm_m_s": {"a": {"600 K": 0.0023, "900 K": 0.06}, "b": {"600 K": 0.00059, "900 K": 0.016}, "c": {"600 K": 0.001, "900 K": 0.025}}, "undoped_carriers_of_each_sign_per_cm3": {"600 K": 1.4e+16, "900 K": 4.7e+17}, "fermi_level_below_the_valence_band_top_eV": {"300 K": [-0.08, -0.02, 0.07, 0.24], "600 K": [-0.23, -0.11, 0.02, 0.23], "900 K": [-0.4, -0.23, -0.04, 0.19]}, "conductivity_mass_in_electron_masses": {"300 K": [0.85, 0.86, 0.96, 1.9], "600 K": [1.1, 1.1, 1.2, 2.1], "900 K": [1.5, 1.5, 1.6, 2.6]}, "seebeck_mass_in_electron_masses": {"300 K": [0.95, 0.95, 0.98, 1.1], "600 K": [1.0, 1.0, 1.0, 1.1], "900 K": [1.1, 1.1, 1.1, 1.0]}, "highest_power_factor_over_relaxation_time_1e10_W_per_m_K2_s": {"300 K": 4.4, "600 K": 9.9, "900 K": 13}, "doping_at_that_power_factor_per_cm3": {"300 K": 7e+19, "600 K": 2e+20, "900 K": 3e+20}, "seebeck_coefficient_at_that_power_factor_microvolt_per_K": {"300 K": 146, "600 K": 160, "900 K": 175}, "gap_of_these_bands_eV": 0.83}, "structure": {"cell": {"a": 5.169, "b": 19.292, "c": 8.694}, "sites": [["Ba", "4a", 0, 0.0361, 0], ["Ba", "4a", 0, 0.2018, 0.3338], ["Ca", "4a", 0, 0.404, 0.1521], ["Bi", "4a", 0, 0.1762, 0.7428], ["Bi", "4a", 0, 0.438, 0.7903]], "relaxed_in": "r²SCAN+rVV10", "starting_structure": "a calculated one from the Alexandria database"}, "ground_state": {"method": "r²SCAN+rVV10", "program": "dft", "energy_above_hull_meV_per_atom": 1, "magnetic_order": "none"}, "notes_on_the_results": {"notes": ["The undoped crystal's own electrons and holes change the coefficient by 10 μV/K or more up to 10¹⁸ per cm³ at 900 K, and the second set's often at heavier doping and lower temperature too. Those values hang on the gap, and on giving electrons and holes the same relaxation time. r²SCAN usually makes a gap too narrow. HSE06 gives these bands a gap of 0.95 eV.", "The bands have a gap of 0.83 eV, against a gap of 1.19 eV without spin–orbit coupling.", "Within 0.3 eV of their top, the valence bands have maxima at Γ (one valley) and at Γ (one valley, 0.13 eV lower).", "The sums count the calculated bands' states within 1.2 eV of the band edges, with BoltzTraP2's limit on the Fermi function's argument (fd._FD_XMAX) set to 60. For the second set, our script finds the mean squared velocity at each energy in bins of 0.005 meV, on up to eight randomly shifted k-meshes.", "BoltzTraP2 interpolated the bands from 189 k-points that symmetry leaves distinct, and misses further points near the edges by about 2 meV. The crystal's lattice planes lie up to 9.6 Å apart, so each k-point near a band edge was put on a line of 16 across the zone, at right angles to those planes. As a check, the sums were repeated with lines of half as many, and with a Fourier series that is smoother from one line to the next, each time with other random shifts. That changes the given tables of Seebeck coefficients and conductivities by 3% or less, with a coefficient's size taken as at least 86 μV/K and at most 500. Any that it changes by over 5%, or doesn't give, is null, as is an axis's coefficient wherever its conductivity is. So is any mass or power factor that rests on one, or itself changes by over 10%, or whose best doping isn't settled.", "The undoped values hang on the gap, and the coefficient above all on the assumption that electrons and holes have the same relaxation time. At 600 K they hold only for a perfect crystal, since a real one's defects can outnumber so few carriers. At 300 K so few carriers cross the gap that they aren't given."]}, "run_times": {"this_property": ["r²SCAN single point, 2 runs (10 atoms): 14 s (24 k-points) and 33 s (120 k-points) on 4 vCPUs (AMD EPYC).", "r²SCAN single point with band energies, 2 runs (10 atoms, 24 k-points): 16 s (bands at 8 k-points) and 36 s (bands at 49 k-points) on 4 vCPUs (AMD EPYC).", "r²SCAN+SOC single point with band energies, 3 runs (10 atoms, 24 k-points): from 29 s (bands at 22 k-points) to 41 s (bands at 45 k-points) on 16 vCPUs (AMD EPYC), summing to 1.8 min.", "r²SCAN+SOC single point with band energies (10 atoms, 24 k-points, bands at 128 k-points): 6.5 min on 16 vCPUs (Intel Xeon).", "BoltzTraP2, band interpolation and Boltzmann transport, 3 runs (10 atoms, 26 bands): from 16 s (110 irreducible k-points) to 20 s (189 irreducible k-points) on 4 vCPUs (AMD EPYC), summing to 52 s.", "BoltzTraP2, band interpolation and search for valleys (10 atoms, 26 bands, 67 irreducible k-points): 3 s on 4 vCPUs (Intel Xeon).", "Together these used 2.4 vCPU-hours."]}}